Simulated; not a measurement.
{"formula": "TaCoP", "space_group": "Pnma", "property": "relaxed structure and formation energy", "method": {"name": "r²SCAN", "program": "dft", "known_error": "On magnetic metals in our tests, it missed measured formation enthalpies by 0.08 eV per atom and volumes by 2% on average. Its competing phases and elements may have used any of our builds. Put on one zero, their energies agreed within 0.13 meV per atom in nine of ten, but about one magnetic run in fifty ended in another state."}, "notes": ["A learned potential took the relaxation's first steps, and DFT finished it. No distortion of lower symmetry was looked for, except any that an order of spins or orbitals brings, so the crystal may be unstable against one.", "The values with spin–orbit coupling rest on a further run, with no atom moved and the spins started along c. All the others leave it out.", "The hull is built from a list of measured and predicted phases of these elements, in the same method. Most of those were relaxed by a learned potential and then loosely by DFT, which in a few left the potential's cell as it was.", "In our tests the cohesive energies of 22 transition metals missed by 0.4 eV per atom on average, and a compound carries its elements' errors in proportion.", "The states at the Fermi level are averaged over about 0.1 eV.", "The formation energy is relative to bcc Ta, ferromagnetic fcc Co (lower in r²SCAN than its usual form) and black P (measured enthalpies usually start from red P or else from white P, which lies higher).", "Our list of phases has no other structure of this formula, so none was compared.", "r²SCAN puts the magnetic metals Cr, Fe and Co too low in energy beside many of their compounds, so one that has been made can seem unstable, most of all where that element is among its competing phases. In our tests, the formation energies of CoSb, Co₂P, Zr₂Co, HfCo₂, FeGe, FeSi and Cr₃Si lay about 0.1 to 0.2 eV per atom above measured ones, but those of Pt's alloys with Cr or Fe (CrPt₃, FePt, FePt₃ and Fe₃Pt) lay about as far below.", "r²SCAN can give a metal moments that are too large, or that the real one lacks, and can choose the wrong order."], "values": {"formation_energy_eV_per_atom": -0.8, "energy_above_hull_meV_per_atom": 0, "cohesive_energy_eV_per_atom": 6.16, "band_gap_eV": 0.0, "states_at_fermi_level_per_eV_per_atom": 0.43, "unenhanced_sommerfeld_coefficient_mJ_per_K2_per_mol_of_atoms": 1.01, "density_g_per_cm3": 11.97, "volume_Å3_per_atom": 12.52, "magnetic_order": "ferromagnetic", "kind_of_order_is_decided_in_this_method": true, "net_moment_μB_per_formula_unit": 0.74, "formation_energy_with_spin_orbit_eV_per_atom": -0.798, "band_gap_with_spin_orbit_eV": 0.0, "states_at_fermi_level_with_spin_orbit_per_eV_per_atom": 0.42, "dimensions_of_bonding": 3, "is_polar": false, "nearest_neighbours_Å": {"Co–P": 2.25, "Ta–P": 2.56}, "neighbours": {"Ta": "5 P (1 at 2.56, 2 at 2.58 and 2 at 2.59 Å), 6 Co (2 at 2.74, 2 at 2.80 and 2 at 2.83 Å) and 4 Ta (2 at 2.99 and 2 at 3.23 Å) [1 more P at 3.45 Å]", "Co": "4 P (3 at 2.25 and 1 at 2.33 Å), 2 Co at 2.66 Å and 6 Ta (2 at 2.74, 2 at 2.80 and 2 at 2.83 Å) [CoP₄ tetrahedron, angles 101 to 118°]", "P": "4 Co (3 at 2.25 and 1 at 2.33 Å) and 5 Ta (1 at 2.56, 2 at 2.58 and 2 at 2.59 Å)"}, "lowest_mixture_of_other_formulas": [{"formula": "Ta5Co4P4", "space_group": "I4/m", "share_of_atoms": 0.677, "formation_energy_eV_per_atom": -0.748, "structure_is_by_analogy": true}, {"formula": "Ta2Co12P7", "space_group": "P-6", "share_of_atoms": 0.219, "formation_energy_eV_per_atom": -0.558, "structure_is_by_analogy": true}, {"formula": "TaP", "space_group": "I4_1md", "share_of_atoms": 0.104, "formation_energy_eV_per_atom": -1.028, "structure_is_from": "the Materials Project"}], "energy_above_that_mixture_meV_per_atom": -64}, "structure": {"cell": {"a": 6.073, "b": 3.566, "c": 6.94}, "sites": [["Ta", "4c", 0.0223, 0.25, 0.1717], ["Co", "4c", 0.1439, 0.25, 0.5656], ["P", "4c", 0.2795, 0.25, 0.8796]], "relaxed_in": "r²SCAN", "before_relaxation": {"source": "a calculated one from the Materials Project", "space_group": "Pnma", "cell": {"a": 6.079, "b": 3.567, "c": 6.946}, "sites": [["Ta", "4c", 0.0226, 0.25, 0.1712], ["Co", "4c", 0.1436, 0.25, 0.5656], ["P", "4c", 0.2796, 0.25, 0.8792]]}}, "notes_on_the_results": {"notes": ["Through its 5 P, Ta shares edges with 6 Ta and 6 Co, and corners with 8 Ta (Ta–P–Ta 136 to 137°) and 8 Co. Through its 4 P, Co shares edges with 6 Ta and 2 Co, and corners with 8 Ta and 8 Co (Co–P–Co 105 to 128°).", "The relaxed crystal is itself among the listed phases, one from the Materials Project, and the Materials Project or the COD lists a sample in its space group."]}, "run_times": {"relaxation_and_ground_state": ["r²SCAN single point, 3 runs (12 atoms): from 11 s (60 k-points, spin-polarised) to 22 s (588 k-points) on 4 vCPUs (AMD EPYC), summing to 45 s.", "r²SCAN single point, 8 runs (spin-polarised): from 6 s (12 atoms, 360 k-points, light settings) to 32 s (24 atoms, 294 k-points) on 16 vCPUs, summing to 1.9 min.", "r²SCAN relaxation, 3 runs: from 10 s (12 atoms, 270 k-points, 5 steps) to 36 s (24 atoms, 140 k-points, spin-polarised, 6 steps) on 16 vCPUs (AMD EPYC), summing to 62 s.", "r²SCAN single point, 10 runs (spin-polarised, light settings): from 27 s (24 atoms, 160 k-points) to 2.9 min (24 atoms, 189 k-points) on 16 vCPUs, summing to 12 min.", "r²SCAN single point with band energies (12 atoms, 588 k-points, bands at 256 k-points, spin-polarised): 21 s on 16 vCPUs (AMD EPYC).", "r²SCAN single point with density of states (12 atoms, 128 k-points, 1,024-point k-mesh for the density of states, spin-polarised): 17 s on 16 vCPUs (AMD EPYC).", "r²SCAN+SOC single point with density of states (12 atoms, 128 k-points, 1,024-point k-mesh for the density of states): 2.4 min on 16 vCPUs (AMD EPYC).", "Together these used 4.9 vCPU-hours."]}}